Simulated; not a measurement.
{"formula": "YPt3", "space_group": "Pm-3m", "property": "relaxed structure and ground state", "method": {"name": "PBE", "program": "dft", "in_general": "The crystal is relaxed with density functional theory in a plane-wave PAW code, using PBE, a GGA functional, with spin. DFT starts from a learned potential's guess (PET-MAD or PET-OMat) where that lies near the starting structure, and from the starting structure too where the guess goes far. A few collinear magnetic orders are tried wherever a moment survives, and the relaxation keeps the starting symmetry unless such an order lowers it. All this is at 0 K, for perfectly ordered crystals, without zero-point energy, spin–orbit coupling, a Hubbard U or long-range dispersion forces."}, "values": {"volume_Å3_per_atom": 17.52, "density_g_per_cm3": 15.98, "formation_energy_eV_per_atom": -0.989, "band_gap_eV": 0.0, "magnetic_order": "none"}, "structure": {"cell": {"a": 4.123}, "sites": [["Y", "1a", 0, 0, 0], ["Pt", "3c", 0, 0.5, 0.5]], "relaxed_in": "PBE", "starting_structure": "a measured one from the Crystallography Open Database", "before_relaxation": {"space_group": "Pm-3m", "cell": {"a": 4.069}, "sites": [["Y", "1a", 0, 0, 0], ["Pt", "3c", 0, 0.5, 0.5]]}}, "measured": ["Measured at an unlisted temperature: a = 4.069 Å (Erdmann and Keller, Journal of Solid State Chemistry 7, 40, 1973; COD 1537937). The relaxed volume is 4.0% larger."], "notes_on_the_results": {"notes": ["Relaxed YPt₃: space group Pm-3m, 4 atoms in the primitive cell, 17.52 Å³ per atom, 15.98 g/cm³", "Neighbours: Y has 12 Pt at 2.92 Å [cuboctahedron]. Pt has 4 Y at 2.92 Å and 8 Pt at 2.92 Å [cuboctahedron].", "Formation energy: −0.989 eV per atom, from hcp Y (space group P6_3/mmc) and fcc Pt (space group Fm-3m).", "Magnetism: no moments. No lower state came from starting with parallel spins.", "Band gap (PBE): none, so it is a metal. The density of states at the Fermi level, averaged over about 0.1 eV, is 0.80 per eV per atom."]}, "run_times": {"this_calculation": ["PBE single point, 4 runs (4 atoms): from 3 s (128 k-points, spin-polarised) to 5 s (500 k-points, spin-polarised, light settings) on 4 vCPUs (AMD EPYC), summing to 17 s.", "PBE relaxation, 2 runs (4 atoms): 5 s (9×9×9 k-mesh, 5 steps) and 14 s (3,456 k-points, 4 steps) on 4 vCPUs (AMD EPYC).", "PBE single point with band energies (4 atoms, 686 k-points, bands at 118 k-points): 7 s on 4 vCPUs (AMD EPYC).", "Together these used 2.9 vCPU-minutes."]}}